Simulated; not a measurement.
{"formula": "Ca3Cr2O8", "space_group": "C2", "property": "electric field gradients and quadrupole couplings", "method": {"name": "r²SCAN+U (U = 1 eV on Cr)", "program": "dft", "known_error": "In our tests on 74 crystals, none a known magnet or with a U, 83 quadrupole couplings lay typically 10% from the measured ones, but small ones can be far off, and in four salts with nearly degenerate d orbitals Fe's Mössbauer splittings were mostly 1.6 to 3 times too large."}, "notes": ["The gradients are for atoms at rest. Vzz is the tensor's principal value of largest size. A coupling is the size of eQVzz/h, for the isotope's tabulated quadrupole moment Q (Stone, IAEA, INDC(NDS)-0833, 2021). A site's number counts its element's sites in the structure's order.", "The gradients are those of the magnetic state, whose order, uneven filling of the orbitals or slight distortion can give a site a gradient or an asymmetry that the structure's symmetry forbids. Where it makes a site's atoms differ, the largest is given. An NQR line leaves out the hyperfine field of that order, which would split it.", "The remaining notes are on the crystal's structure and ground state.", "r²SCAN+U can choose the wrong magnetic order, or give one to a crystal that really has none.", "With a U, an order of the d orbitals can distort a crystal far more than it really does."], "caution": "Some of these results are doubtful; see the notes after them.", "structure": {"cell": {"a": 9.536, "b": 5.368, "c": 7.102, "beta": 116.85}, "sites": [["Ca", "2a", 0, 0, 0], ["Ca", "4c", 0.1988, 0.0576, 0.5973], ["Cr", "4c", 0.0971, 0.5557, 0.7893], ["O", "4c", 0.0063, 0.2774, 0.7061], ["O", "4c", 0.0418, 0.7818, 0.321], ["O", "4c", 0.1734, 0.6197, 0.0471], ["O", "4c", 0.2401, 0.5942, 0.7087]], "relaxed_in": "r²SCAN+U (U = 1 eV on Cr)", "starting_structure": "a guess, made by putting other elements into another crystal's structure, and relaxing or resizing it with learned potentials"}, "values": {"sites": {"Ca1": {"Vzz_1e21_V_per_m2": -4.4, "asymmetry": 0.14, "isotope": "43Ca", "quadrupole_coupling_size_MHz": 4.34, "highest_NQR_line_MHz": 0.929}, "Ca2": {"Vzz_1e21_V_per_m2": -4.62, "asymmetry": 0.18, "isotope": "43Ca", "quadrupole_coupling_size_MHz": 4.56, "highest_NQR_line_MHz": 0.974}, "Cr": {"Vzz_1e21_V_per_m2": -7.44, "asymmetry": 0.42, "isotope": "53Cr", "quadrupole_coupling_size_MHz": 27.0, "highest_NQR_line_MHz": 13.9}, "O1": {"Vzz_1e21_V_per_m2": -4.13, "asymmetry": 0.52, "Vzz_axis": "at 87° to its shortest bond (to Cr)", "isotope": "17O", "quadrupole_coupling_size_MHz": 2.56, "highest_NQR_line_MHz": 0.733}, "O2": {"Vzz_1e21_V_per_m2": 4.5, "asymmetry": 0.82, "Vzz_axis": "towards a neighbouring Cr", "isotope": "17O", "quadrupole_coupling_size_MHz": 2.79, "highest_NQR_line_MHz": 0.759}, "O3": {"Vzz_1e21_V_per_m2": -3.92, "asymmetry": 0.72, "Vzz_axis": "at 88° to its shortest bond (to Cr)", "isotope": "17O", "quadrupole_coupling_size_MHz": 2.43, "highest_NQR_line_MHz": 0.672}, "O4": {"Vzz_1e21_V_per_m2": -4.75, "asymmetry": 0.73, "Vzz_axis": "at 88° to its shortest bond (to Cr)", "isotope": "17O", "quadrupole_coupling_size_MHz": 2.94, "highest_NQR_line_MHz": 0.813}}}, "ground_state": {"method": "r²SCAN+U", "program": "dft", "energy_above_hull_meV_per_atom": 52, "magnetic_order": "ferromagnetic"}, "notes_on_the_results": {"notes": ["By Löwdin's projections, O1's p orbital along the axis of Vzz holds 1.72 electrons, and the two across it 1.58 each on average; O2's p orbital along the axis of Vzz holds 1.53 electrons, and the two across it 1.67 each on average; O4's p orbital along the axis of Vzz holds 1.72 electrons, and the two across it 1.59 each on average. These counts move charge from anions to cations, so they compare only between sites with like neighbours, and to about 0.03 electron. In our tests an imbalance of under 0.2 electron followed the gradient poorly.", "Where the asymmetry is near 1, Vzz's sign and axis say little.", "The remaining notes are on the crystal's structure and ground state.", "The crystal's relaxation began in space group R-3m with 13 atoms in the primitive cell, and didn't keep that symmetry.", "The electrons with a U may settle in several states, and this is the lowest that a search found in this cell.", "In our tests on oxides of tetravalent or pentavalent Cr, so narrow a gap in r²SCAN with a U was typically a quarter of HSE06's. So it may be several times too narrow, though the only one that we could set against measurement was too wide."]}, "run_times": {"this_property": ["r²SCAN+U single point with electric field gradients (13 atoms, 240 k-points, spin-polarised): 41 s on 16 vCPUs (AMD EPYC).", "r²SCAN+U single point (13 atoms, 240 k-points, spin-polarised): 44 s on 16 vCPUs (AMD EPYC).", "Together these used 23 vCPU-minutes."]}}